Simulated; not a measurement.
{"material": "amorphous SiO₂/largely crystalline HfO₂ with an oxide layer of 75% Sr and 25% Eu", "family": "dipole layers between amorphous silica and largely crystalline hafnia", "design": {"dopant": "Eu", "codopant": "Sr", "share": 75}, "added_cations_1e14_per_cm2": {"Eu": 1.81, "Sr": 5.44}, "method": "Learned potentials made this structure. NEP89 quenched the two films, and PET-MAD relaxed them, and then, with every mass set to 25 u, melted the middle of the stack at 5000 K, held it at 3200 K for 4.5 ps, cooled it to 1400 K in 9 ps and then to 100 K, and relaxed it. r²SCAN in VASP at 420 eV (PAW, Γ point, dipole correction) then relaxed it for up to 12 steps, towards 0.12 eV/Å. Atoms tagged 0 stayed where the potentials put them, and those tagged 2 moved as one body. A threshold shift is the vacuum step of a blank, which is the same stack with a layer of HfO₂, less this stack's. The learned potential is poor for open 4f shells, so it melted Y in place of Eu, and only the DFT relaxation tells the two apart. There Eu is trivalent, with its 4f electrons held in the core, so their levels are left out of the gap. Our DFT code has no PAW file of Eu, Gd or Yb with 4f in the core, so VASP calculated these cells. The undoped ones are our DFT code's.", "check_against_measurements": "This method missed its check: for six elements, differences between mean shifts were 0.32 V off, where 0.25 was allowed and predicting no change gives 0.44. That supports a large change's direction, and not its size. The other quantities are unchecked. No measured shift was compared for Eu. Measured with Sr alone, in other stacks: the most negative of five caps of unknown dose (Kirsch et al., Applied Physics Letters, 2008), whose shifts were 0.25 to 0.6 V in size (Sivasubramani et al., VLSI Symposium 2007).", "limits": "There is no silicon channel, gate metal or fixed charge, and the layer was put at the interface by hand. The potentials have no explicit long-range electrostatics. PET-MAD's energies favour large dipoles more than r²SCAN's do, so it probably exaggerates differences between layers. The slab's free faces can set its gap. The melt's height is fixed by an assumed volume for each oxide, which the added thickness mostly repeats.", "note": "This is one small glass. Its step scatters from glass to glass by 0.6 to 1.2 V, depending on the layer, so only the mean of many is a prediction. A state's shares are of its weight inside VASP's PAW spheres, and another division would give other shares.", "zero_of_the_shifts": "The blank only adds HfO₂ to HfO₂, which should shift nothing, yet its vacuum step lies 0.26 ± 0.05 V from that of the stack with no layer, for an unknown cause. So the zero of these shifts is unsure by about that much, and those from the blank were mostly more negative than the measured ones.", "threshold_shift_of_all_cells_V": {"mean": -1.008, "standard_error": 0.083, "cells": 128, "mean_from_the_stack_with_no_layer": -0.743}, "r2SCAN": {"vacuum_step_hafnia_less_silica_eV": 1.236, "slab_gap_eV": 2.859, "highest_filled_state_shares": {"O": 0.95, "Si": 0.0, "Hf": 0.05, "Sr": 0.0, "Eu": 0.0}, "lowest_empty_state_shares": {"O": 0.6, "Si": 0.34, "Hf": 0.0, "Sr": 0.06, "Eu": 0.0}, "threshold_shift_V": -2.204, "largest_force_left_eV_per_angstrom": 0.236, "dopants": {"Eu": {"effective_coordination_number": 6.05, "oxygen_bond_angstrom": 2.292, "share_of_its_oxygens_on_Si": 0.29, "share_of_its_oxygens_on_Hf": 0.86}, "Sr": {"effective_coordination_number": 4.62, "oxygen_bond_angstrom": 2.51, "share_of_its_oxygens_on_Si": 0.5, "share_of_its_oxygens_on_Hf": 0.64}}, "Si_O_Si_bridges": 43, "oxygens_on_one_Si": 10, "O_O_bonds": 0}, "structure_from_the_learned_potentials": {"cell_angstrom": [10.5, 10.5, 29.0], "elements": "O O O Si O O Si O O Si Si Si O O Si Si O Si O Si O Si Si Si O O Si O Si O O O Si Si O O Si O O Si O O Si O O O O O O O O O O Si O Si Si O O Si O O O O O O O O Si O O O O Hf Hf O O O O O O O O Hf Hf O O Hf O O O Hf O O O O Hf Hf O O O O Hf O Hf O O O Hf O Hf Hf O O O O O Hf Hf Hf O O O Hf Hf O O Hf O Hf O O O Hf O Hf O O O O Hf O Hf O Sr Sr Eu Sr Eu O O O O O Sr O O O Sr O Sr", "tags": "01101111001111000100001000001101110101111011110100001100111001111000101021211221222121121211111111222211122221221211122112212211122222112112221111111111111111111", "positions_angstrom": [[9.99, 1.163, 5.246], [6.709, 0.56, 11.116], [6.86, 5.713, 16.4], [6.334, 0.602, 7.035], [10.453, 8.43, 9.173], [9.491, 4.466, 15.0], [0.835, 3.871, 11.187], [0.803, 9.234, 11.524], [8.33, 4.993, 7.738], [7.31, 4.896, 9.002], [10.13, 1.926, 9.156], [5.155, 6.999, 9.416], [8.761, 9.806, 10.434], [10.44, 3.262, 10.001], [10.016, 8.405, 7.626], [2.273, 7.023, 6.856], [2.165, 5.665, 5.958], [9.452, 5.194, 13.505], [5.89, 4.426, 8.322], [10.462, 2.546, 6.035], [2.137, 4.033, 8.027], [7.879, 7.685, 5.812], [4.936, 2.794, 13.348], [8.198, 4.75, 6.121], [9.816, 9.944, 7.125], [5.176, 10.099, 6.483], [4.969, 8.501, 6.705], [7.59, 0.715, 6.017], [6.235, 0.16, 12.647], [6.701, 6.484, 9.308], [8.616, 7.689, 7.25], [7.12, 0.375, 13.952], [1.957, 2.199, 13.336], [10.378, 9.616, 10.284], [2.608, 6.528, 8.381], [7.496, 4.479, 10.564], [9.007, 10.452, 5.8], [2.124, 0.606, 13.493], [3.358, 3.003, 13.684], [7.704, 0.38, 9.836], [3.702, 7.629, 13.234], [3.49, 7.952, 6.261], [6.72, 4.899, 11.988], [10.448, 4.633, 12.312], [8.535, 1.722, 9.437], [5.713, 9.126, 12.644], [8.546, 9.016, 5.049], [1.692, 2.6, 11.756], [6.987, 0.029, 8.4], [0.841, 7.789, 6.905], [8.214, 6.169, 5.278], [1.482, 3.083, 5.674], [4.263, 5.586, 9.684], [7.517, 0.073, 15.593], [6.249, 7.796, 5.967], [5.566, 3.624, 6.923], [2.751, 5.151, 9.171], [7.891, 4.777, 13.115], [0.424, 0.59, 9.699], [2.477, 4.132, 6.442], [10.492, 2.224, 7.617], [4.959, 1.216, 12.78], [6.031, 6.367, 12.26], [4.664, 7.906, 10.712], [5.578, 3.765, 12.206], [5.664, 2.043, 7.236], [4.088, 3.887, 6.295], [4.992, 8.235, 8.294], [5.009, 7.665, 12.304], [6.736, 4.058, 5.874], [1.878, 4.924, 10.51], [9.41, 3.754, 5.691], [3.693, 0.392, 21.938], [9.319, 0.284, 19.83], [2.28, 5.649, 22.422], [2.64, 2.104, 20.33], [2.574, 9.122, 20.221], [8.901, 2.15, 23.902], [8.903, 9.146, 23.903], [2.539, 5.741, 20.304], [1.165, 0.399, 22.137], [6.416, 3.9, 22.138], [0.843, 9.15, 23.949], [6.549, 5.688, 18.406], [10.197, 0.398, 23.53], [2.645, 4.024, 18.421], [10.4, 9.063, 19.967], [2.281, 9.148, 22.423], [5.383, 3.66, 18.022], [8.902, 5.65, 23.905], [2.651, 7.356, 18.3], [9.156, 3.901, 19.775], [7.752, 2.27, 20.322], [7.848, 0.332, 18.517], [7.795, 5.6, 20.174], [5.126, 9.142, 20.008], [3.968, 7.398, 19.836], [6.638, 2.055, 18.676], [8.944, 7.393, 21.945], [3.651, 9.146, 23.896], [8.945, 0.394, 21.946], [0.843, 2.15, 23.95], [1.349, 9.108, 18.325], [5.293, 7.419, 18.125], [1.379, 5.701, 18.544], [6.417, 0.401, 22.137], [3.692, 3.896, 21.939], [1.164, 3.899, 22.134], [4.944, 7.399, 23.524], [10.357, 5.569, 19.944], [7.533, 9.15, 22.43], [2.279, 2.15, 22.422], [7.836, 9.072, 20.29], [6.091, 2.149, 23.951], [5.124, 2.124, 20.073], [7.889, 3.794, 18.154], [10.205, 2.174, 19.965], [4.944, 0.398, 23.523], [10.197, 3.898, 23.528], [0.843, 3.987, 15.934], [1.843, 5.614, 16.212], [1.166, 7.398, 22.136], [6.418, 7.4, 22.139], [4.019, 3.852, 19.828], [4.944, 3.898, 23.523], [6.091, 5.648, 23.951], [7.83, 7.443, 18.318], [6.541, 9.183, 18.522], [5.077, 5.6, 19.881], [7.531, 2.15, 22.429], [3.65, 2.147, 23.893], [3.652, 5.65, 23.894], [0.844, 5.648, 23.949], [10.197, 7.398, 23.528], [0.048, 7.345, 18.1], [9.233, 7.38, 19.799], [3.694, 7.394, 21.938], [5.339, 0.471, 18.203], [2.721, 0.299, 18.232], [8.942, 3.897, 21.946], [7.532, 5.65, 22.431], [6.091, 9.151, 23.95], [3.951, 0.36, 19.826], [9.752, 6.732, 13.788], [3.02, 10.234, 11.477], [8.725, 7.533, 16.069], [7.448, 3.772, 15.808], [1.229, 8.046, 13.675], [1.36, 2.114, 18.583], [0.074, 4.049, 17.81], [6.63, 9.402, 16.337], [1.649, 8.911, 16.216], [1.844, 2.354, 16.44], [5.671, 3.038, 14.73], [4.176, 1.904, 16.463], [8.983, 9.925, 15.442], [7.323, 1.562, 16.295], [0.758, 2.786, 14.197], [0.553, 0.466, 15.586], [0.1, 0.261, 18.107], [3.719, 7.376, 16.156]]}, "structure_after_r2SCAN": {"cell_angstrom": [10.5, 10.5, 29.0], "elements": "O O O Si O O Si O O Si Si Si O O Si Si O Si O Si O Si Si Si O O Si O Si O O O Si Si O O Si O O Si O O Si O O O O O O O O O O Si O Si Si O O Si O O O O O O O O Si O O O O Hf Hf O O O O O O O O Hf Hf O O Hf O O O Hf O O O O Hf Hf O O O O Hf O Hf O O O Hf O Hf Hf O O O O O Hf Hf Hf O O O Hf Hf O O Hf O Hf O O O Hf O Hf O O O O Hf O Hf O Sr Sr Eu Sr Eu O O O O O Sr O O O Sr O Sr", "tags": "01101111001111000100001000001101110101111011110100001100111001111000101021211221222121121211111111222211122221221211122112212211122222112112221111111111111111111", "positions_angstrom": [[9.99, 1.163, 5.246], [6.715, 0.546, 11.038], [7.134, 5.649, 16.182], [6.334, 0.602, 7.035], [10.445, 8.398, 9.166], [9.881, 4.41, 14.931], [0.986, 3.738, 11.126], [0.893, 9.19, 11.506], [8.33, 4.993, 7.738], [7.31, 4.896, 9.002], [10.173, 1.873, 9.15], [5.196, 6.996, 9.42], [8.801, 9.787, 10.435], [10.526, 3.205, 9.963], [10.016, 8.405, 7.626], [2.273, 7.023, 6.856], [2.165, 5.665, 5.958], [9.738, 5.107, 13.457], [5.89, 4.426, 8.322], [10.462, 2.546, 6.035], [2.137, 4.033, 8.027], [7.879, 7.685, 5.812], [5.098, 2.866, 13.236], [8.198, 4.75, 6.121], [9.816, 9.944, 7.125], [5.176, 10.099, 6.483], [4.969, 8.501, 6.705], [7.59, 0.715, 6.017], [6.34, 0.15, 12.598], [6.731, 6.475, 9.283], [8.616, 7.689, 7.25], [7.372, 0.326, 13.797], [2.225, 2.146, 13.19], [10.414, 9.553, 10.318], [2.608, 6.528, 8.381], [7.705, 4.478, 10.501], [9.007, 10.452, 5.8], [2.542, 0.582, 13.318], [3.506, 3.163, 13.355], [7.743, 0.349, 9.82], [4.185, 7.244, 13.371], [3.49, 7.952, 6.261], [7.002, 4.892, 11.958], [10.661, 4.488, 12.266], [8.585, 1.677, 9.411], [5.847, 9.109, 12.624], [8.546, 9.016, 5.049], [1.849, 2.42, 11.572], [6.987, 0.029, 8.4], [0.841, 7.789, 6.905], [8.214, 6.169, 5.278], [1.482, 3.083, 5.674], [4.301, 5.589, 9.63], [7.906, -0.053, 15.37], [6.249, 7.796, 5.967], [5.566, 3.624, 6.923], [2.794, 5.148, 9.156], [8.158, 4.671, 13.089], [0.479, 0.526, 9.667], [2.477, 4.132, 6.442], [10.492, 2.224, 7.617], [5.146, 1.264, 12.788], [6.452, 6.416, 12.147], [4.767, 7.84, 10.755], [5.805, 3.817, 12.115], [5.664, 2.043, 7.236], [4.088, 3.887, 6.295], [4.992, 8.235, 8.294], [5.299, 7.595, 12.304], [6.736, 4.058, 5.874], [1.996, 4.846, 10.506], [9.41, 3.754, 5.691], [4.43, 0.18, 21.631], [9.987, 0.094, 19.52], [3.017, 5.436, 22.116], [3.364, 1.901, 20.021], [3.27, 8.891, 19.907], [9.638, 1.938, 23.595], [9.64, 8.934, 23.596], [3.232, 5.566, 20.006], [1.902, 0.187, 21.83], [7.153, 3.688, 21.831], [1.58, 8.937, 23.642], [7.231, 5.533, 18.238], [10.934, 0.186, 23.223], [3.32, 3.881, 18.108], [11.086, 8.872, 19.671], [3.018, 8.936, 22.116], [6.013, 3.371, 17.698], [9.639, 5.438, 23.598], [3.342, 7.124, 17.96], [9.836, 3.696, 19.49], [8.458, 2.05, 20.001], [8.526, 0.125, 18.182], [8.505, 5.416, 19.919], [5.811, 8.946, 19.825], [4.618, 7.211, 19.558], [7.278, 1.842, 18.397], [9.681, 7.181, 21.638], [4.388, 8.934, 23.589], [9.682, 0.182, 21.639], [1.579, 1.937, 23.643], [2.008, 8.875, 18.017], [5.986, 7.269, 17.976], [2.043, 5.513, 18.3], [7.154, 0.189, 21.83], [4.428, 3.684, 21.632], [1.9, 3.686, 21.828], [5.681, 7.186, 23.217], [11.045, 5.364, 19.691], [8.27, 8.937, 22.123], [3.016, 1.937, 22.115], [8.54, 8.883, 19.992], [6.827, 1.937, 23.644], [5.818, 1.916, 19.801], [8.493, 3.693, 17.89], [10.876, 1.974, 19.667], [5.681, 0.185, 23.216], [10.934, 3.686, 23.222], [1.327, 3.823, 15.704], [2.338, 5.455, 15.826], [1.903, 7.186, 21.829], [7.155, 7.188, 21.832], [4.699, 3.617, 19.512], [5.681, 3.686, 23.216], [6.828, 5.436, 23.644], [8.505, 7.228, 18.061], [7.191, 8.986, 18.354], [5.755, 5.365, 19.591], [8.268, 1.938, 22.122], [4.386, 1.934, 23.586], [4.388, 5.438, 23.587], [1.581, 5.435, 23.642], [10.934, 7.186, 23.222], [0.736, 7.13, 17.862], [9.947, 7.181, 19.525], [4.43, 7.182, 21.631], [6.012, 0.214, 18.016], [3.406, 0.065, 17.929], [9.679, 3.685, 21.639], [8.269, 5.437, 22.124], [6.828, 8.939, 23.644], [4.624, 0.14, 19.56], [10.016, 6.662, 13.612], [2.87, 10.451, 11.118], [9.012, 7.488, 15.738], [7.733, 3.658, 15.613], [1.791, 7.605, 13.865], [2.042, 1.914, 18.272], [0.7, 3.859, 17.591], [7.114, 9.198, 16.088], [2.133, 8.729, 15.952], [2.446, 2.22, 16.051], [5.797, 3.082, 14.635], [4.771, 1.359, 16.176], [9.387, 9.901, 15.124], [7.613, 1.397, 16.107], [0.95, 2.61, 14.019], [1.016, 0.278, 15.359], [0.755, 0.039, 17.819], [4.651, 6.746, 15.929]]}, "run_times": ["melt and quench of 2 cells with the learned potential PET-MAD, 64 runs (161 atoms): 1,931 to 5,747 s each on 4 vCPUs (AMD EPYC, Intel Xeon).", "r²SCAN relaxation in VASP, 128 runs (161 atoms): 1,063 to 5,224 s each on 16 vCPUs (AMD EPYC, Intel Xeon).", "HSE06 single point in VASP, 4 runs (161 atoms): 1,303 to 2,457 s each on 16 vCPUs (AMD EPYC, Intel Xeon)."]}